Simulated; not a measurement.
{"formula": "Sc4GeSe3", "space_group": "Cmmm", "property": "relaxed structure and formation energy", "method": {"name": "r²SCAN", "program": "dft", "known_error": "On compounds other than oxides and halides in our tests, it missed measured formation enthalpies by 0.06 eV per atom and volumes by 1.6% on average. Its competing phases and elements may have used one too. Put on one zero, their energies agreed within 0.13 meV per atom in nine of ten, but about one magnetic run in fifty ended in another state."}, "notes": ["A learned potential took the relaxation's first steps, and DFT finished it. No distortion of lower symmetry was looked for, except any that an order of spins or orbitals brings, so the crystal may be unstable against one.", "The hull is built from a list of measured and predicted phases of these elements, in the same method. Most of those were relaxed by a learned potential and then loosely by DFT, which in a few left the potential's cell as it was.", "In our tests the cohesive energies of 22 transition metals missed by 0.4 eV per atom on average, and a compound carries its elements' errors in proportion.", "The states at the Fermi level are averaged over about 0.1 eV.", "A label such as Sc1 counts that element's sites, in the structure's order.", "The formation energy is relative to hcp Sc (ferromagnetic in r²SCAN, unlike the real metal; the moments lower that metal by about 40 meV per Sc atom), diamond Ge and trigonal Se."], "values": {"formation_energy_eV_per_atom": -1.66, "energy_above_hull_meV_per_atom": 1, "cohesive_energy_eV_per_atom": 5.11, "band_gap_eV": 0.0, "states_at_fermi_level_per_eV_per_atom": 0.4, "unenhanced_sommerfeld_coefficient_mJ_per_K2_per_mol_of_atoms": 0.95, "density_g_per_cm3": 4.92, "volume_Å3_per_atom": 20.63, "magnetic_order": "none", "dimensions_of_bonding": 3, "is_polar": false, "nearest_neighbours_Å": {"Sc–Ge": 2.65, "Sc–Se": 2.74}, "neighbours": {"Sc1": "2 Ge at 2.67 Å and 4 Se (2 at 2.75 and 2 at 2.81 Å)", "Sc2": "1 Ge at 2.65 Å and 5 Se (4 at 2.74 and 1 at 2.84 Å)", "Ge": "6 Sc (2 at 2.65 and 4 at 2.67 Å) [octahedron]", "Se1": "6 Sc (4 at 2.81 and 2 at 2.84 Å)", "Se2": "6 Sc (4 at 2.74 and 2 at 2.75 Å)"}, "shortest_distances_of_other_pairs_Å": {"Sc–Sc": 3.69, "Ge–Ge": 3.87}, "lowest_mixture_of_other_formulas": [{"formula": "Sc6GeSe5", "space_group": "C2/m", "share_of_atoms": 0.5, "formation_energy_eV_per_atom": -1.72, "structure_is_from": "Alexandria"}, {"formula": "Sc3GeSe2", "space_group": "Immm", "share_of_atoms": 0.5, "formation_energy_eV_per_atom": -1.603, "structure_is_from": "OQMD"}], "energy_above_that_mixture_meV_per_atom": 1}, "structure": {"cell": {"a": 7.773, "b": 10.978, "c": 3.868}, "sites": [["Sc", "4g", 0.2623, 0, 0], ["Sc", "4j", 0, 0.2583, 0.5], ["Ge", "2c", 0.5, 0, 0.5], ["Se", "2d", 0, 0, 0.5], ["Se", "4e", 0.25, 0.25, 0]], "relaxed_in": "r²SCAN", "before_relaxation": {"source": "a calculated one from the Alexandria database", "space_group": "Cmmm", "cell": {"a": 7.798, "b": 11.007, "c": 3.876}, "sites": [["Sc", "4g", 0.2612, 0, 0], ["Sc", "4j", 0, 0.2578, 0.5], ["Ge", "2c", 0.5, 0, 0.5], ["Se", "2d", 0, 0, 0.5], ["Se", "4e", 0.25, 0.25, 0]]}}, "notes_on_the_results": {"notes": ["Through its 4 Se, Sc1 shares edges with 5 Sc, and corners with 10 Sc (Sc–Se–Sc 87 to 180°). Through its 5 Se, Sc2 shares edges with 8 Sc, and corners with 9 Sc (Sc–Se–Sc 87 to 180°). That count leaves out Ge.", "Another structure of this formula, one from Alexandria in space group I4/mmm, lies 3 meV per atom below the crystal, which counts as a tie, and has nearly the same volume.", "No lower state came from starting with parallel spins."]}, "run_times": {"relaxation_and_ground_state": ["The learned potential PET-MAD, first guess at the structure, which DFT may not use (8 atoms): 12 s on 4 vCPUs (AMD EPYC).", "r²SCAN single point, 5 runs (8 atoms): from 9 s (224 k-points, light settings) to 22 s (600 k-points) on 4 vCPUs (AMD EPYC), summing to 65 s.", "r²SCAN relaxation (8 atoms, 240 k-points, 5 steps): 8 s on 16 vCPUs (AMD EPYC).", "r²SCAN single point with band energies (8 atoms, 250 k-points, bands at 226 k-points): 11 s on 16 vCPUs (AMD EPYC).", "Together these used 10 vCPU-minutes."]}}